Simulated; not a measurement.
{"formula": "CuTe3", "space_group": "R-3m", "property": "plasma frequency and Fermi velocity", "method": {"name": "r²SCAN+rVV10", "program": "The DFT code and BoltzTraP2 26.3.1", "known_error": "In our tests on 28 metals, its plasma frequencies missed the measured ones by 13% in the median and were mostly too high, most of all in the magnets Fe and FeSn, at 1.7 and 2.6 times the measured."}, "notes": ["BoltzTraP2 interpolated the bands from 1513 irreducible k-points. The sums over the Fermi surface are at 300 K, without spin–orbit coupling. The plasma frequency is Drude's, unscreened. All electrons are taken to have one mean free path λ, which isn't calculated. Correlations that make electrons heavier are left out."], "values": {"plasma_frequency_eV": 6.9, "rms_fermi_velocity_1e5_m_per_s": 9.53, "resistivity_times_mean_free_path_1e-16_ohm_m2": 10.4, "lowest_plasma_frequency_eV": 6.14, "highest_plasma_frequency_eV": 8.21, "resistivity_times_mean_free_path_along_best_axis_1e-16_ohm_m2": 7.63, "resistivity_times_mean_free_path_along_worst_axis_1e-16_ohm_m2": 12.8}, "structure": {"cell": {"a": 4.014, "c": 21.535}, "sites": [["Cu", "3a", 0, 0, 0], ["Te", "3b", 0, 0, 0.5], ["Te", "6c", 0, 0, 0.2684]], "relaxed_in": "r²SCAN+rVV10", "starting_structure": "a calculated one from the Alexandria database"}, "ground_state": {"method": "r²SCAN+rVV10", "program": "dft", "energy_above_hull_meV_per_atom": 87, "magnetic_order": "none"}, "notes_on_the_results": {"notes": ["The plasma frequency is 6.14 eV in the ab plane and 8.21 along c, with a root mean square of 6.90. On their own k-mesh, these sums have 0.50 states per eV and atom at the Fermi level.", "The resistivity times λ is 12.8 × 10⁻¹⁶ Ω m² in the ab plane and 7.63 along c, with a harmonic mean of 10.4."]}, "run_times": {"this_property": ["r²SCAN+rVV10 single point with band energies, 5 runs (4 atoms, 500 k-points): from 11 s (bands at 213 k-points) to 21 s (bands at 320 k-points) on 4 vCPUs (AMD EPYC), summing to 81 s.", "r²SCAN+rVV10 single point with band energies, 2 runs (4 atoms, 500 k-points): 8 s (bands at 598 k-points) and 8 s (bands at 1,513 k-points) on 16 vCPUs (AMD EPYC).", "BoltzTraP2, band interpolation and Boltzmann transport, 4 runs (4 atoms, 4 bands): from 11 s (213 irreducible k-points) to 21 s (1,513 irreducible k-points) on 4 vCPUs (AMD EPYC), summing to 58 s.", "Together these used 14 vCPU-minutes."]}}